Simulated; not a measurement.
{"formula": "La2YRhO6", "space_group": "P2_1/c", "property": "relaxed structure and formation energy", "method": {"name": "r²SCAN", "program": "dft", "known_error": "On oxides and halides in our tests, it missed measured formation enthalpies by 0.07 eV per atom and volumes by 1% on average. Its competing phases and elements may have used any of our builds. Put on one zero, their energies agreed within 0.13 meV per atom in nine of ten, but about one magnetic run in fifty ended in another state."}, "notes": ["A learned potential took the relaxation's first steps, and DFT finished it. No distortion of lower symmetry was looked for, except any that an order of spins or orbitals brings, so the crystal may be unstable against one.", "The hull is built from a list of measured and predicted phases of these elements, in the same method. Most of those were relaxed by a learned potential and then loosely by DFT, which in a few left the potential's cell as it was.", "In our tests the cohesive energies of 22 transition metals missed by 0.4 eV per atom on average, and a compound carries its elements' errors in proportion.", "A label such as O1 counts that element's sites, in the structure's order.", "The formation energy is relative to double hcp La, hcp Y (ferromagnetic in r²SCAN, unlike the real metal; the moments lower that metal by about 40 meV per Y atom), fcc Rh and O₂ molecules.", "Our list of phases has no other structure of this formula, so none was compared.", "In our tests on compounds of Rh, Ir, Pd, Pt or Au with oxygen or a halogen, the gap in r²SCAN was typically 30 to 50% narrower than HSE06's, which may itself be too wide."], "structure": {"cell": {"a": 5.712, "b": 5.904, "c": 9.88, "beta": 124.25}, "sites": [["La", "4e", 0.2673, 0.0536, 0.7509], ["Y", "2a", 0, 0, 0], ["Rh", "2d", 0.5, 0, 0.5], ["O", "4e", 0.1536, 0.0382, 0.2612], ["O", "4e", 0.2649, 0.6949, 0.0554], ["O", "4e", 0.3678, 0.2098, 0.0563]], "relaxed_in": "r²SCAN", "before_relaxation": {"source": "a calculated one from the Alexandria database", "space_group": "P2_1/c", "cell": {"a": 5.743, "b": 5.967, "c": 9.925, "beta": 124.03}, "sites": [["La", "4e", 0.2695, 0.0563, 0.751], ["Y", "2a", 0, 0, 0], ["Rh", "2d", 0.5, 0, 0.5], ["O", "4e", 0.1469, 0.0437, 0.2614], ["O", "4e", 0.266, 0.6949, 0.0586], ["O", "4e", 0.3718, 0.208, 0.0593]]}}, "values": {"formation_energy_eV_per_atom": -3.051, "energy_above_hull_meV_per_atom": 32, "cohesive_energy_eV_per_atom": 6.5, "band_gap_eV": 2.1, "gap_is_direct": false, "least_direct_gap_eV": 2.23, "density_g_per_cm3": 6.82, "volume_Å3_per_atom": 13.77, "magnetic_order": "none", "dimensions_of_bonding": 3, "is_polar": false, "nearest_neighbours_Å": {"Rh–O": 2.06, "Y–O": 2.21, "La–O": 2.4}, "neighbours": {"La": "8 O at 2.40 to 2.96 Å [1 more O at 3.42 Å]", "Y": "6 O (2 at 2.21 and 4 at 2.22 Å) [YO₆ octahedron]", "Rh": "6 O (2 at 2.06 and 4 at 2.07 Å) [RhO₆ octahedron]", "O1": "1 Rh at 2.07 Å, 1 Y at 2.22 Å and 2 La at 2.40 and 2.51 Å", "O2": "1 Rh at 2.06 Å, 1 Y at 2.21 Å and 3 La (1 at 2.42, 1 at 2.69 and 1 at 2.96 Å)", "O3": "1 Rh at 2.07 Å, 1 Y at 2.22 Å and 3 La (1 at 2.43, 1 at 2.69 and 1 at 2.89 Å)"}, "shortest_distances_of_other_pairs_Å": {"La–Rh": 3.33, "La–Y": 3.34, "La–La": 3.98}, "lowest_mixture_of_other_formulas": [{"formula": "LaRhO3", "space_group": "Pnma", "share_of_atoms": 0.5, "formation_energy_eV_per_atom": -2.389, "structure_is_from": "the Materials Project"}, {"formula": "La2O3", "space_group": "P-3m1", "share_of_atoms": 0.25, "formation_energy_eV_per_atom": -3.683, "structure_is_from": "the Materials Project"}, {"formula": "Y2O3", "space_group": "Ia-3", "share_of_atoms": 0.25, "formation_energy_eV_per_atom": -3.871, "structure_is_from": "the Materials Project"}], "energy_above_that_mixture_meV_per_atom": 32}, "notes_on_the_results": {"notes": ["Through its 8 O, La shares faces with 1 Y and 1 Rh, edges with 4 La, 2 Y and 2 Rh, and corners with 6 La, 1 Y and 1 Rh. Through its 6 O, Y shares faces with 2 La, edges with 4 La, and corners with 2 La and 6 Rh. Through its 6 O, Rh shares faces with 2 La, edges with 4 La, and corners with 2 La and 6 Y.", "No moments survive from a start with parallel spins.", "The band gap is indirect, from the zone-boundary point k = (0.5, 0, 0) to Γ. The least direct gap lies at Γ. Here k is in the reciprocal axes of the conventional cell."]}, "run_times": {"relaxation_and_ground_state": ["The learned potential PET-MAD, first guess at the structure, which DFT may not use (20 atoms): 13 s on 4 vCPUs (AMD EPYC).", "r²SCAN single point (20 atoms, 36 k-points, spin-polarised): 19 s on 4 vCPUs (AMD EPYC).", "r²SCAN single point (20 atoms, 150 k-points): 13 s on 16 vCPUs (AMD EPYC).", "r²SCAN relaxation (20 atoms, 36 k-points, 5 steps): 11 s on 16 vCPUs (AMD EPYC).", "r²SCAN single point with band energies, 2 runs (20 atoms, 36 k-points): 12 s (bands at 57 k-points) and 17 s (bands at 97 k-points) on 16 vCPUs (AMD EPYC).", "r²SCAN single point with band energies (20 atoms, 36 k-points, bands at 10 k-points): 14 s on 4 vCPUs (AMD EPYC).", "Together these used 17 vCPU-minutes."]}}